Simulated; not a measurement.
{"material": "amorphous Al₂SiO₅", "defect": "La in place of Al", "method": "These results are calculated by density functional theory, in the hybrid HSE06 unless a key names another functional. The film is modelled by 6 periodic cells, with no surface, which were chosen from 8 for a low energy, a wide gap and few dangling bonds. First the learned potential PET-MAD-S 1.6 quenched them from the melt at about 70 K/ps, with springs to keep hot anions from pairing. r²SCAN then aged each by keeping whichever of over 100 local disturbances lowered it, and r²SCAN+rVV10 relaxed it to zero stress. Plain r²SCAN then relaxed its atoms once more. Each site is a random Al atom of a cell. The film only relaxes about the defect, and isn't melted or annealed with it, so an impurity that was there during growth may be bonded otherwise. Our plane-wave PAW DFT code relaxed each charge at fixed volume and spin, first in r²SCAN (500 eV) from distorted starts and from the neighbouring charges' structures, and then in HSE06 (450 eV) from the best of those, at the k-point (¼, ¼, ¼), with Γ too for the band edges. Spin–orbit coupling and zero-point motion are left out. Charged cells have Kumagai and Oba's correction, and vertical levels that of Gake et al., both in our own code, with the film's dielectric constants from perturbation theory in r²SCAN, at Γ in one to three of its cells.", "known_error": "In our tests, mostly on vacancies, H and main-group guests in oxides and nitrides, a site's thermodynamic level in HSE06 moved by 0.05 eV in VASP at the same structures (root mean square), by 0.2 in a cell four times as large, and by 0.2 with 60% more starts, which moved a mean of six sites by 0.1. Most hardly moved, and a few by 1 eV or more. Those starts moved HSE06's vertical levels by 0.4 eV, and formation energies in both HSE06 and r²SCAN by 0.2, apart from two sites in Si₃N₄. Where we compared them, HSE06's gaps of such cells lay from about 1.5 eV under measured ones (SiO₂ and AlN) to about 1 over (Nb₂O₅), so whether a level near an edge is in a real film's gap isn't settled.", "check_against_measurements": "In HSE06, eleven vertical levels in amorphous oxides were 0.9 eV from measured absorption, photoemission and detrapping energies (root mean square), which misses our bar of 0.6, though an absorption also has the attraction that these leave out. The error in a change was 1.2 eV, against 2.1 for predicting none. HSE06's thermodynamic levels in two silicate glasses failed against redox potentials in melts: under 80% of pairs were in order, and changes were worse than predicting none. A melt compensates each charge and these cells don't, and the errors follow the defect's charge, by about 1 eV for each unit.", "warnings": ["Some of these results are doubtful; see the notes after them."], "definitions": "A level is the Fermi level at which two relaxed charges are equal in energy, whatever barrier lies between them. A vertical level keeps the atoms of its first charge, and has no attraction between electron and hole. Each method's edges are its own highest filled and lowest empty levels of the same cell with nothing added. They can be tail states, and they and the film's own traps can lie on the miscoordinated atoms that a fast quench leaves. U is the level at which a charge gains an electron less that at which it loses one. It is given only at sites where every carrier is on or beside the defect, and the spin on the La changes in both steps with no bond between anions made or broken, so its mean needn't be the difference of the mean levels. A carrier counts as spread if under about half of it lies in a sphere of 15 atoms' volume. So small a cell can't hold a shallow, hydrogen-like state. A state with no unpaired electron is spin-restricted. Each method has its own state of each charge, which is the lowest that it found, except that one with a spread carrier has to be 0.7 eV lower to count, and one with a carrier trapped elsewhere 0.5 eV. Charges that weren't tried can be lower, as the film itself can trap further carriers. A bond is any contact within 0.45 Å of the covalent radii's sum that no third atom bridges at over 80°. Formation energies have the Fermi level at the method's own valence edge, and exchange atoms with double hcp La and fcc Al. They leave out what the glass itself gained, where undoing the defect shows a gain. If the La held all the change, its formal valence would be the charge plus 3. An atom's spin or share is that in its Voronoi cell.", "charges_tried": ["+1", "0", "−1"], "site": "4 of 6", "place_angstrom": [5.52, 8.25, 11.41], "bonds_of_the_Al_that_was_there_in_r2scan": "O at 1.73, O at 1.73, O at 1.80, O at 1.80 Å", "the_host_cells_atoms_by_number_of_bonds_in_r2scan": {"Al": {"4": 18, "5": 10}, "O": {"2": 32, "3": 38}, "Si": {"4": 14}}, "structure_before_relaxing_made_from_the_r2scan_host": {"lattice_angstrom": [[10.926, -0.213, -0.21], [-0.213, 11.129, -0.059], [-0.21, -0.06, 11.373]], "positions_angstrom": {"Al1": [10.0, 1.47, 10.23], "Al2": [3.69, 10.87, 7.32], "Al3": [9.95, 1.62, 2.02], "Al4": [9.82, 5.96, 1.42], "Al5": [5.88, 5.99, 9.34], "Al6": [1.77, 3.12, 2.97], "Al7": [2.98, 7.51, 5.76], "Al8": [1.18, 3.18, 8.48], "Al9": [6.6, 6.09, 1.2], "Al10": [0.77, 9.32, 4.86], "Al11": [3.62, 2.87, 5.67], "Al12": [2.98, 0.71, 4.6], "Al13": [1.22, 1.07, 0.78], "Al14": [10.4, 7.32, 9.22], "Al15": [5.35, 3.77, 0.96], "Al16": [4.93, 5.33, 3.99], "Al17": [-0.33, 4.64, 10.4], "Al18": [6.81, 1.08, 1.18], "Al19": [8.68, 5.69, 7.91], "Al20": [7.74, 8.17, 2.34], "Al21": [1.74, 6.27, 3.67], "Al22": [2.37, 0.58, 9.77], "Al23": [8.44, 3.48, 0.31], "Al24": [7.26, 8.4, 8.08], "Al25": [7.61, 3.24, 8.7], "Al26": [3.51, 3.66, 9.93], "Al27": [5.66, 2.2, 3.63], "O28": [5.34, 9.38, 4.23], "O29": [8.39, 2.62, 10.13], "O30": [2.82, 9.08, 6.75], "O31": [9.15, 1.38, 6.06], "O32": [2.52, 2.31, 9.28], "O33": [1.54, 7.72, 4.74], "O34": [0.38, 2.98, 6.96], "O35": [2.25, 2.08, 1.72], "O36": [2.45, 2.41, 4.42], "O37": [8.39, 6.2, 6.28], "O38": [10.24, 5.56, 8.85], "O39": [7.21, 1.9, 4.26], "O40": [5.42, 5.12, 2.27], "O41": [2.62, 6.77, 0.73], "O42": [5.22, 10.34, 6.67], "O43": [9.47, 3.7, 5.05], "O44": [3.12, 6.6, 7.2], "O45": [8.81, 3.63, 7.47], "O46": [6.91, 8.36, 6.22], "O47": [1.99, 10.75, 8.23], "O48": [2.98, 0.13, 0.08], "O49": [5.92, 7.44, 8.49], "O50": [1.88, 10.49, 4.3], "O51": [1.28, 4.69, 0.01], "O52": [6.09, 6.08, 5.01], "O53": [2.08, 4.69, 8.91], "O54": [3.59, 1.15, 6.25], "O55": [0.25, 9.55, 6.5], "O56": [8.29, 6.78, 1.36], "O57": [5.67, 6.51, 10.99], "O58": [0.54, 6.9, 2.2], "O59": [9.47, 4.91, 2.76], "O60": [1.68, 9.13, 0.89], "O61": [0.85, 8.37, 8.78], "O62": [3.99, 8.98, 11.11], "O63": [0.04, 0.26, 2.01], "O64": [6.2, 10.88, 2.12], "O65": [6.89, 9.19, 10.92], "O66": [9.0, 0.02, 10.45], "O67": [-0.01, 2.99, 3.23], "O68": [3.73, 9.89, 2.17], "O69": [4.34, 0.44, 9.05], "O70": [3.47, 6.31, 4.38], "O71": [5.65, 2.29, 1.85], "O72": [9.34, 0.54, 3.49], "O73": [4.63, 0.71, 3.82], "O74": [8.29, 2.04, 1.42], "O75": [6.45, 0.58, 10.73], "O76": [9.64, 4.75, 0.12], "O77": [10.66, 2.08, 0.48], "O78": [7.29, 4.99, 8.88], "O79": [7.94, 7.64, 3.97], "O80": [6.95, 4.37, 0.49], "O81": [-0.22, 7.35, 11.19], "O82": [8.76, 7.52, 8.55], "O83": [-0.18, 3.1, 9.56], "O84": [0.68, 0.74, 10.4], "O85": [4.88, 2.62, 10.56], "O86": [8.56, 9.61, 1.85], "O87": [3.31, 4.0, 6.83], "O88": [7.45, 10.6, 5.13], "O89": [3.81, 4.4, 0.23], "O90": [4.84, 3.52, 4.49], "O91": [6.32, 2.11, 8.43], "O92": [10.36, 9.16, 3.6], "O93": [4.47, 4.92, 8.95], "O94": [2.35, 4.79, 2.47], "O95": [0.8, 5.05, 4.48], "O96": [7.27, 10.08, 8.53], "O97": [6.11, 7.85, 1.74], "Si98": [10.36, 4.15, 3.81], "Si99": [7.41, 10.44, 10.08], "Si100": [6.18, 9.73, 5.6], "Si101": [4.96, 10.42, 3.03], "Si102": [5.49, 1.43, 9.61], "Si103": [7.39, 6.96, 5.29], "Si104": [1.37, 9.35, 7.61], "Si105": [8.31, 0.87, 4.78], "Si106": [9.75, 2.86, 6.38], "Si107": [3.23, 5.19, 7.86], "Si108": [9.76, 10.24, 2.66], "Si109": [2.5, 5.15, 0.87], "Si110": [3.16, 9.81, 0.66], "Si111": [1.21, 7.61, 0.85], "La112": [5.52, 8.25, 11.41]}}, "gap_in_hse06_ev": 5.76, "gap_in_r2scan_ev": 4.61, "levels": [{"charges": "+1/0", "above_valence_edge_in_hse06_ev": 0.46, "below_conduction_edge_in_hse06_ev": 5.3, "above_valence_edge_in_r2scan_ev": -0.25, "notes_on_hse06": ["Here the spin changes on the atoms beside the La, and hardly on the La itself."]}, {"charges": "0/−1", "above_valence_edge_in_hse06_ev": 5.27, "below_conduction_edge_in_hse06_ev": 0.49, "above_valence_edge_in_r2scan_ev": 4.34, "notes_on_hse06": ["Here a carrier lies mainly on the film's atoms beyond the defect's first neighbours at charge −1, in a trap that the film has anyway or that the defect made."]}], "vertical_levels": [{"from_charge": "+1", "to_charge": "0", "above_valence_edge_in_hse06_ev": 2.57, "below_conduction_edge_in_hse06_ev": 3.18}], "states_in_hse06": [{"charge": "+1", "unpaired_electrons": 1, "carriers": "on or beside the defect", "lowest_of_the_charges_tried_at_fermi_levels": "below 0.46 eV", "formation_energy_in_r2scan_ev": -0.38, "correction_included_in_hse06_ev": 0.52, "bonds_of_the_added_La": "O at 2.19, O at 2.31, O at 2.34, O at 2.50, O at 2.55, O at 2.88 Å", "atoms_with_most_spin": [{"atom": "O65", "spin": 0.71, "from_the_added_atom_angstrom": 2.6, "bonds": "Si at 1.65, La at 2.55 Å"}, {"atom": "O96", "spin": 0.14, "from_the_added_atom_angstrom": 2.9, "bonds": "Si at 1.59, Al at 1.76, La at 2.88 Å"}, {"atom": "O86", "spin": 0.13, "from_the_added_atom_angstrom": 3.8, "bonds": "Si at 1.59, Al at 1.75 Å"}], "other_minima": [{"uncorrected_energy_over_this_in_hse06_ev": 0.38, "unpaired_electrons": 1, "carriers": "some trapped elsewhere in the film"}, {"uncorrected_energy_over_this_in_hse06_ev": 0.48, "unpaired_electrons": 1}], "unpaired_electrons_tried_in_either_method": [1], "starts": {"HSE06": 3, "r²SCAN": 12}, "largest_force_ev_per_angstrom": 0.043, "relaxed_positions_of_atoms_that_moved_over_0.15_angstrom": {"Al1": [10.06, 1.68, 10.1], "Al5": [5.9, 5.81, 9.37], "Al6": [1.7, 3.28, 3.07], "Al13": [1.17, 1.23, 0.77], "Al17": [-0.25, 4.82, 10.43], "O35": [2.1, 2.29, 1.75], "O43": [9.55, 3.8, 5.14], "O48": [2.79, 0.29, 0.22], "O49": [5.9, 7.4, 8.74], "O50": [1.96, 10.39, 4.22], "O55": [0.26, 9.68, 6.42], "O57": [5.63, 6.21, 11.02], "O60": [1.48, 9.18, 1.07], "O61": [0.75, 8.47, 8.71], "O62": [3.34, 9.16, 10.75], "O64": [6.13, 10.85, 1.98], "O65": [7.78, 9.49, 11.01], "O66": [9.08, 0.37, 9.49], "O68": [3.8, 9.78, 1.96], "O80": [7.06, 4.33, 0.65], "O83": [-0.1, 3.3, 9.56], "O84": [0.65, 0.89, 10.39], "O87": [3.1, 3.96, 6.82], "O93": [4.53, 4.79, 8.85], "O94": [2.48, 4.89, 2.48], "O95": [0.93, 4.86, 4.31], "O96": [6.88, 9.83, 8.83], "Si99": [7.62, 10.72, 9.92], "Si110": [2.87, 9.89, 0.63], "La112": [5.43, 8.51, 10.93]}}, {"charge": "0", "unpaired_electrons": 0, "lowest_of_the_charges_tried_at_fermi_levels": "above 0.46 eV and below 5.27 eV", "formation_energy_in_r2scan_ev": -0.62, "bonds_of_the_added_La": "O at 2.19, O at 2.29, O at 2.37, O at 2.56, O at 2.61, O at 3.08 Å", "unpaired_electrons_tried_in_either_method": [0], "starts": {"HSE06": 1, "r²SCAN": 10}, "largest_force_ev_per_angstrom": 0.021, "relaxed_positions_of_atoms_that_moved_over_0.15_angstrom": {"Al1": [10.01, 1.67, 10.08], "Al17": [-0.29, 4.8, 10.46], "Al18": [7.12, 0.99, 1.1], "Al20": [7.74, 8.04, 2.51], "Al23": [8.47, 3.58, 0.42], "O29": [8.35, 2.77, 10.24], "O41": [2.63, 6.85, 0.88], "O44": [3.28, 6.61, 7.15], "O46": [6.84, 8.34, 6.35], "O48": [2.78, 0.21, 0.1], "O49": [5.95, 7.5, 8.81], "O50": [2.02, 10.41, 4.21], "O51": [1.39, 4.8, -0.05], "O57": [5.6, 6.39, 11.08], "O60": [1.54, 9.19, 1.06], "O62": [3.52, 9.09, 10.8], "O65": [8.03, 11.1, 11.56], "O66": [8.94, 0.63, 9.12], "O68": [3.86, 9.83, 1.95], "O69": [4.25, 0.55, 8.99], "O71": [5.75, 2.22, 1.74], "O73": [4.62, 0.7, 3.66], "O74": [8.32, 2.25, 1.61], "O75": [6.35, 0.71, 10.54], "O79": [7.99, 7.63, 4.15], "O83": [-0.16, 3.31, 9.57], "O86": [8.59, 9.38, 1.89], "O91": [6.24, 2.25, 8.37], "O96": [7.16, 9.72, 9.33], "O97": [6.13, 7.78, 1.9], "Si99": [7.66, 11.09, 10.01], "Si102": [5.38, 1.57, 9.53], "Si110": [2.96, 9.87, 0.6], "La112": [5.65, 8.69, 11.12]}}, {"charge": "−1", "unpaired_electrons": 1, "carriers": "some trapped elsewhere in the film", "lowest_of_the_charges_tried_at_fermi_levels": "above 5.27 eV", "formation_energy_in_r2scan_ev": 3.71, "correction_included_in_hse06_ev": -0.08, "bonds_of_the_added_La": "O at 2.19, O at 2.31, O at 2.37, O at 2.58, O at 2.59, O at 2.89 Å", "atoms_with_most_spin": [{"atom": "Al7", "spin": 0.54, "from_the_added_atom_angstrom": 6.0, "bonds": "O at 1.75, O at 1.85, O at 2.04, O at 2.06 Å"}], "unpaired_electrons_tried_in_either_method": [1], "starts": {"HSE06": 2, "r²SCAN": 12}, "largest_force_ev_per_angstrom": 0.033, "relaxed_positions_of_atoms_that_moved_over_0.15_angstrom": {"Al1": [9.98, 1.72, 10.1], "Al4": [9.79, 5.93, 1.57], "Al7": [3.36, 7.64, 5.69], "Al10": [0.93, 9.27, 4.77], "Al17": [-0.24, 4.9, 10.46], "Al18": [7.12, 0.97, 1.0], "Al20": [7.74, 8.05, 2.52], "Al21": [1.86, 6.18, 3.82], "Al22": [2.22, 0.69, 9.7], "Al23": [8.53, 3.55, 0.46], "Al26": [3.39, 3.81, 9.97], "Al27": [5.73, 2.13, 3.47], "O28": [5.47, 9.53, 4.09], "O29": [8.32, 2.76, 10.26], "O30": [2.85, 9.23, 6.87], "O32": [2.42, 2.44, 9.35], "O33": [1.8, 7.73, 4.7], "O39": [7.18, 1.65, 4.24], "O41": [2.63, 6.83, 0.91], "O47": [1.83, 10.96, 8.13], "O48": [2.74, 0.19, 0.06], "O49": [5.95, 7.52, 8.81], "O51": [1.46, 4.77, -0.09], "O52": [6.18, 5.94, 5.04], "O53": [2.07, 4.78, 8.77], "O54": [3.69, 1.13, 6.13], "O60": [1.5, 9.16, 0.96], "O61": [0.79, 8.56, 8.74], "O62": [3.55, 9.08, 10.79], "O64": [6.12, 10.78, 1.78], "O65": [8.02, 11.06, 11.47], "O66": [8.94, 0.69, 9.07], "O68": [3.76, 9.81, 1.96], "O69": [4.22, 0.57, 8.95], "O70": [3.54, 6.06, 4.39], "O71": [5.78, 2.22, 1.7], "O73": [4.61, 0.7, 3.58], "O74": [8.33, 2.19, 1.62], "O75": [6.36, 0.74, 10.47], "O76": [9.75, 4.82, 0.21], "O79": [8.03, 7.6, 4.13], "O81": [-0.07, 7.26, 11.06], "O83": [-0.19, 3.36, 9.6], "O84": [0.53, 0.85, 10.34], "O85": [4.8, 2.75, 10.48], "O86": [8.54, 9.46, 1.98], "O88": [7.52, 10.44, 5.28], "O90": [4.96, 3.41, 4.44], "O91": [6.23, 2.28, 8.34], "O92": [10.53, 9.08, 3.49], "O96": [7.15, 9.75, 9.23], "O97": [6.14, 7.78, 1.87], "Si99": [7.65, 11.11, 9.92], "Si101": [4.96, 10.42, 2.83], "Si102": [5.35, 1.59, 9.48], "Si104": [1.34, 9.49, 7.56], "Si105": [8.31, 0.71, 4.82], "Si110": [2.93, 9.85, 0.56], "La112": [5.69, 8.7, 11.09]}}], "notes_on_the_results": {"warnings": ["HSE06 often shares a hole between two O in silica, as at five of our six sites of Al there, where spin resonance finds it on one."]}}